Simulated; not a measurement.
{"formula": "Al2O3", "space_group": "R-3c", "property": "thermal expansion", "method": {"name": "the quasi-harmonic approximation to first order (Grüneisen's relation), by finite displacements in r²SCAN", "program": "The DFT code for the forces and stresses, with our own scripts for the phonons and their sums", "known_error": "In our test of r²SCAN on 31 insulators without moments, mostly simple and all bonded in three dimensions, the mean coefficient near 300 K was typically 9% from the measured one, and nine in ten were within 20%, while the seven whose axes were compared, all uniaxial, were typically 1 × 10⁻⁶/K off along an axis and 4 at worst, which a crystal that expands more may exceed."}, "notes": ["The phonons are frozen waves at one special wavevector, in a supercell of 20 atoms, with the crystal pulled and pushed by up to 0.8%.", "The modes and the stiffness are kept as at 0 K, so above 300 K a real crystal's coefficient usually rises further than these do.", "The full quasi-harmonic approximation, which lets the crystal soften as it swells, tends to overshoot in insulators. Here it takes each frequency as a straight line in the strain, which raised its value by 1 to 8% in our test on seven cubic crystals.", "In our test, a finer set of wavevectors typically moved the Grüneisen parameter of a group of modes by under 0.1, but by up to 0.4, and its mean frequency by up to 6%.", "Left out are defects, melting and other changes of phase, and any anharmonicity beyond the modes' shift with strain.", "A mean coefficient is over the directions, and at one temperature unless a range is named. The bulk moduli are Reuss's bound. Those at 0 and 300 K are the static lattice's at those temperatures' volumes, so they have only the softening that comes from swelling. The modes are grouped by frequency, and their Grüneisen parameters are weighted by heat capacity. Those, the thermal pressures and any compliances are at the volume of 0 K with zero-point motion, and the mean coefficient is the thermal pressure over three times the modulus there.", "The remaining notes are on the crystal's structure and ground state.", "The gap in r²SCAN is typically 20 to 30% too narrow, by our tests."], "structure": {"cell": {"a": 4.759, "c": 12.995}, "sites": [["Al", "12c", 0, 0, 0.1481], ["O", "18e", 0.3064, 0, 0.25]], "relaxed_in": "r²SCAN", "starting_structure": "a measured one from the Crystallography Open Database"}, "values": {"mean_linear_expansion_at_300_K_1e-6_per_K": 5.6, "expansion_by_axis_at_300_K_1e-6_per_K": {"a": 5.3, "b": 5.3, "c": 6.2}, "thermal_pressure_by_axis_at_300_K_MPa_per_K": {"a": 4.2, "b": 4.2, "c": 4.3}, "compliances_at_0_K_per_TPa": {"S11 + S12": 1.69, "S13": -0.39, "S33": 2.21}, "mean_linear_expansion_by_temperature_1e-6_per_K": {"100 K": 0.9, "200 K": 3.6, "300 K": 5.6, "400 K": 6.8, "500 K": 7.4, "700 K": 8.1, "1000 K": 8.5, "1300 K": 8.6}, "mean_linear_expansion_from_300_to_1000_K_1e-6_per_K": 7.7, "fully_quasi_harmonic_expansion_at_300_K_1e-6_per_K": 5.7, "mean_gruneisen_parameter_at_300_K": 1.36, "mean_frequency_by_third_of_the_modes_cm-1": {"lowest": 312, "middle": 488, "highest": 685}, "gruneisen_parameter_by_third_of_the_modes": {"lowest": 1.2, "middle": 1.5, "highest": 1.4}, "part_of_mean_expansion_by_third_of_the_modes_1e-6_per_K": {"lowest": 2.2, "middle": 2.1, "highest": 1.3}, "thermal_pressure_at_300_K_MPa_per_K": 4.2, "zero_point_swelling_percent_of_volume": 0.95, "volume_at_300_K_Å3_per_atom": 8.59, "density_at_300_K_g_per_cm3": 3.94, "static_bulk_modulus_GPa": 256, "bulk_modulus_at_0_K_GPa": 248, "bulk_modulus_at_300_K_GPa": 247, "heat_capacity_at_constant_pressure_at_300_K_J_per_K_mol_atoms": 16.0, "specific_heat_at_300_K_J_per_g_K": 0.786}, "measured": ["The measured bulk modulus is 254 GPa (quoted by Toher et al., arXiv:1611.05714, 2016).", "The measured heat capacity is 15.8 J/(K·mol of atoms), at 298 K (quoted by the CRC Handbook of Chemistry and Physics, 2000).", "The measured linear thermal expansion is 5.9 × 10⁻⁶/K, along c, at 300 K, from nine studies' combined data (assessed by White and Roberts, High Temperatures - High Pressures, 1983).", "The measured linear thermal expansion is 5.15 × 10⁻⁶/K, in the basal plane, at 300 K, from nine studies' combined data (assessed by White and Roberts, High Temperatures - High Pressures, 1983).", "The measured Grüneisen parameter is 1.34, at 300 K, from expansion, elasticity and heat capacity (assessed by Pankov et al., Russian Journal of Earth Sciences, 1998).", "Measured: Grüneisen parameter 1.32 (α).", "Measured: bulk modulus 239 GPa (powder, X-ray diffraction under hydrostatic compression).", "Measured: bulk modulus 251 GPa (trigonal, polycrystal, 293 K).", "Measured: bulk modulus 257 GPa (corundum, 298 K, isothermal, K' fixed at 4).", "Measured: density 4 g/cm³ (corundum, ruby).", "Measured: density 3.96 g/cm³ (α (corundum), ceramic, 99.9% pure).", "Measured: density 3.9 g/cm³ (Dupont fibre).", "Measured: heat capacity 79.5 J/(mol K) (sapphire, single crystal, 300 K).", "Measured: heat capacity 79.04 J/(mol K) (α).", "Measured: heat capacity 78.99 J/(mol K) (α (corundum), 298 K).", "Measured: linear thermal expansion coefficient 8 10⁻⁶/K (dense ceramic).", "Measured: linear thermal expansion coefficient 7 10⁻⁶/K (sapphire, single crystal, in the basal plane).", "Measured: linear thermal expansion coefficient 8.8 10⁻⁶/K (sapphire, single crystal, along c).", "Measured: linear thermal expansion coefficient 8.3 10⁻⁶/K (FP fiber).", "Measured: linear thermal expansion coefficient 8.5 10⁻⁶/K (α, along c).", "Measured: linear thermal expansion coefficient 6.5 10⁻⁶/K (sapphire, below 500 C).", "Measured: linear thermal expansion coefficient 7.3 10⁻⁶/K (sapphire, in the basal plane, average over temperature).", "Measured: linear thermal expansion coefficient 7 10⁻⁶/K (sapphire, single crystal, along c, 298 to 373 K).", "Measured: volume 8.50 Å³/atom (diffraction).", "Measured: volume 8.49 Å³/atom (298 K, diffraction)."], "ground_state": {"method": "r²SCAN", "program": "dft", "energy_above_hull_meV_per_atom": 0, "magnetic_order": "none"}, "notes_on_the_results": {"notes": ["The wavevectors were chosen by the learned potentials PET-OMAD and PET-MAD, which give 6.2 and 6.6 × 10⁻⁶/K for the mean coefficient, on structures that the potentials relaxed and DFT didn't. In our tests such a set typically missed a denser one's mean coefficient by 1%, and one time in ten by 4%, and an axis by three times as much.", "No mode at these wavevectors has a negative Grüneisen parameter.", "In DFT the crystal passes our test of stability at the wavevectors that give these numbers, near the volume that zero-point motion gives it. It is stable throughout the zone in the learned potentials PET-OMAD, PET-MAD and PET-OMat, on structures that the potentials relaxed and DFT didn't.", "A separate calculation of its harmonic spectrum, by frozen waves, found no imaginary mode at its own wavevectors."]}, "run_times": {"this_property": ["The learned potential PET-OMAD, relaxation, and quasi-harmonic phonons in supercells (10-atom unit cell): 75 s on 4 vCPUs (AMD EPYC).", "The learned potential PET-MAD, relaxation, and quasi-harmonic phonons in supercells (10-atom unit cell): 93 s on 4 vCPUs (AMD EPYC).", "The learned potential PET-OMat, relaxation, and quasi-harmonic phonons in supercells (10-atom unit cell): 73 s on 4 vCPUs (AMD EPYC).", "r²SCAN single point, 46 runs: from 12 s (10 atoms, 320 k-points) to 64 s (20 atoms, 75 k-points) on 4 vCPUs (Intel Xeon), summing to 29 min.", "Together these used 2.2 vCPU-hours."]}}